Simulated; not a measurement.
{"formula": "Mg2Zn3SeS4", "space_group": "I-4m2", "property": "point defect", "of": {"defect": "Al on Mg's site"}, "method": {"name": "HSE06 supercell at one k-point, with the atoms held where r²SCAN left them after a search in PBEsol, and corrected for its size", "program": "VASP 6.6.1, with our DFT code for the band gap and the permittivities, and pydefect 0.10.1 for the correction"}, "notes": ["Charges from +1 to −1 were calculated, in a supercell of 90 atoms whose images lie 11.7 Å apart. There, at one mean-value k-point, away from Γ, VASP relaxed twelve defect structures with PBEsol, and then, with r²SCAN, the best at each charge that the defect held. A relaxation stops, often at its first step in the second functional, once it is predicted to gain under 4 meV more in the first or 8 meV in the second, and that gain is counted. One that runs out of steps may have up to 50 meV left. The size correction (after Kumagai and Oba) uses a static permittivity of 7.5 to 7.9 by axis.", "Only the nearest neighbours are listed, so longer bonds may be left out.", "The remaining notes are on the crystal's structure and ground state.", "The gap in r²SCAN is typically 20 to 30% too narrow, by our tests."], "caution": "Some of these results are doubtful; see the notes after them.", "values": {"host_band_gap_eV": 3.53, "stable_charges": [1, 0], "transition_levels": [{"charges": "+1/0", "above_valence_band_eV": 3.48, "below_conduction_band_eV": 0.05, "kind": "shallow donor"}]}, "structure": {"cell": {"a": 3.917, "c": 27.898}, "sites": [["Mg", "4e", 0, 0, 0.1925], ["Zn", "2a", 0, 0, 0], ["Zn", "4e", 0, 0, 0.4066], ["Se", "2c", 0, 0.5, 0.25], ["S", "4f", 0, 0.5, 0.0467], ["S", "4f", 0, 0.5, 0.6403]], "relaxed_in": "r²SCAN", "starting_structure": "a calculated one, made by putting other elements into a structure from the Materials Project or the Crystallography Open Database and relaxing it with the learned potential PET-OMat"}, "ground_state": {"method": "r²SCAN", "program": "our DFT code", "energy_above_hull_meV_per_atom": 41, "magnetic_order": "none"}, "notes_on_the_results": {"notes": ["VASP then ran HSE06 on four of the defect's structures and on the perfect cell, with the atoms held. Those are the states that were stable in r²SCAN or might become so, and the hybrid hasn't tested any other charge. The valence-band top is the perfect cell's highest level, moved by r²SCAN's step from its k-point to the true top, and the gap of 3.5 eV is HSE06's by our DFT code.", "As the Fermi level rises through the gap, the defect's charge goes from +1 to 0. (+1/0) is shallow: no deeper state of its electron was found, and a hydrogen-like model with a calculated band mass of 0.23 free-electron masses binds it by roughly 0.051 eV. No negative state was found to be stable in the gap (though the crossing (+1/−1) lies only 0.16 eV inside the conduction band).", "Counting from the valence-band top, the study from r²SCAN's energies, in the same gap, has (+1/0) shallow, about 0.051 eV from the conduction-band bottom by a hydrogen-like model.", "At a charge of +1, it has 2 S at 2.29 Å and 2 Se at 2.40 Å, where Mg had 2 S at 2.44 Å and 2 Se at 2.53 Å.", "A shallow level's depth isn't the hybrid's own, since the model takes its mass and permittivity from the study in r²SCAN. HSE06 often makes so wide a gap too narrow, by a few tenths of an eV or, in the widest, by over 2 eV, so levels may lie further from one edge or both than is given, and one just inside the true gap may be missed."], "on_the_method": {"known_error": "Twenty donors' levels were 0.13 eV from measured ones on average, but the eight deeper than 0.1 eV were 0.3 off and the worst 1.2."}}, "run_times": {"this_property": ["Our DFT code, r²SCAN single point (10 atoms, 49 k-points): 7 s on 4 vCPUs (AMD EPYC).", "Our DFT code, HSE06 single point with band energies (10 atoms, 49 k-points, bands at 2 k-points): 62 s on 16 vCPUs (AMD EPYC).", "Our DFT code, r²SCAN single point with band energies (10 atoms, 144 k-points, bands at 4 k-points): 10 s on 4 vCPUs (AMD EPYC).", "Our DFT code, r²SCAN DFPT Γ-point phonons, permittivity and Born charges with their ground state (10 atoms, 81 k-points, further k-points of its own for the field's response): 51 s on 4 vCPUs (AMD EPYC 9R45).", "pydefect, finite-size charge corrections, 16 runs: 2 to 7 s each on 4 vCPUs (AMD EPYC), summing to 45 s.", "Its runs, timed or not, include those on the perfect crystal, and the semilocal search for the defect's structures."]}}